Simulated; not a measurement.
{"property": "hyperfine couplings of a paramagnetic defect, as ESR and ENDOR would see them", "host": "α-quartz SiO₂", "formula": "SiO2", "defect": "C on a site of Si", "symbol": "C_Si", "charge": -1, "spin_S": "1/2", "method": "Every coupling is calculated by DFT, and not measured, in the plane-wave PAW program VASP 6.6.1 (a patched build), with the tensors as in Szász, Hornos, Marsman and Gali (Phys. Rev. B 88, 075202). Each is under its method's name: the screened hybrid HSE06; DD-PBE0, an unscreened hybrid with a share of 1/ε∞ = 0.417 of exact exchange (with ε∞ from r²SCAN in our DFT code); the meta-GGA r²SCAN; or the GGA PBEsol. With less exact exchange a trapped carrier tends to spread further. The cell has 144 sites, on r²SCAN's lattice from our DFT code, with the Γ point alone, a cutoff of 400 eV and the PAW files C, O and Si_GW. The starting structure and the spin came from an earlier search over sites, shapes and spins, in r²SCAN and HSE06 in our DFT code. HSE06 relaxed it at that spin, aiming at forces under 0.05 eV/Å. Each method was then made self-consistent at that one structure and spin, from HSE06's orbitals. The contact term includes VASP's perturbative term for the core's polarisation at C and O, which VASP finds with a GGA's potential in every method. It leaves out the frozen core's polarisation at Si. The calculation is scalar-relativistic, with no spin–orbit coupling, and so has no g shift and no orbital term. It has no vibrations either. Nuclear spins, moments and abundances are from EasySpin's table, after Stone (IAEA INDC(NDS)-0658 and 0650).", "lab_check": "For nuclei other than transition-metal guests' own, the method passed its check against 73 measured couplings of 45 centres: HSE06's median error in a coupling's size was 7%, with 65 within 30%. DD-PBE0's was 7%, r²SCAN's 10% and PBEsol's 19%. HSE06's median error in 16 measured quadrupole couplings' sizes was 8%, and 58 of 71 centres had the point group of their source's model. Signs weren't checked, and many of the measured values were read from abstracts or from others' tables. Another 8 measured centres have no finished calculation.", "known_error": "In tests in HSE06 on a few centres, the largest coupling of the atom with the most spin changed by up to 7% in a cell twice as large (5 centres, in SiC, AlN, Si₃N₄ and HfO₂), by up to 3% with a higher cutoff and finer grids (9 centres), and by under 1% when relaxed further (10). In the first two of those tests, weaker couplings changed by up to 11% and 6%. All of those were at the Γ point. For five more centres in smaller cells of InGaZnO₄, In₂O₃ and ZnO, three of them at a mean-value point, the higher cutoff and finer grids changed none by over 4%. In narrower gaps the spin reaches further, and the errors are larger: for Se⁺ in Si, in PBEsol, 512 sites on a mesh changed the nearest Si's coupling by about 20%, and a weaker one by over a factor of two. Each PAW file was tested on a few small radicals or free ions, against all-electron X2C in PySCF in the same functional, with the coupling's operator by our own code. Each isotope below has VASP's error in a for the worst test with s-like spin, and for the worst with pure p or d spin, whose a comes from polarisation alone, where there was such a test. Those errors are percentages of the all-electron HSE06 value, and a positive one lies on the side away from zero. With p or d spin, much of r²SCAN's and PBEsol's difference from HSE06 in a is this error in the core's treatment, so b and the atoms' spins compare the functionals more fairly. The field gradients weren't tested in that way. Quadrupole couplings of B, Zn, Ga, Ge and In may be somewhat off. Searching 61 defects again, with three times the random moves, found a lower state at 7 of their 183 stable charges (4%).", "definitions": "Couplings are for H = S·A·I, with the state's whole spin S, and include the sign of the isotope's magnetic moment. The isotropic part a is the contact term. The axial part b is half of the dipolar principal value of largest size, so an axial tensor has a + 2b along its axis and a − b across it. At g = 2, 28.0 MHz splits a line by 1 mT. Vzz is the electric field gradient's principal value of largest size, and η is |Vxx − Vyy|/|Vzz|. In the methods other than HSE06, b and Vzz are from the principal values whose axes lie nearest to HSE06's. An atom's spin is the net spin, in electrons, of all the space that is nearer to it than to any other atom, so a vacancy's is shared among its neighbours. The parts by angular momentum are those within its PAW sphere, which misses much of a diffuse orbital and can take in some of a neighbour's. Places are in Å from the defect's middle. They and the axes are in the Cartesian frame of the primitive cell below. A small v is a vacancy.", "notes": ["In the search this charge was never the lowest, at any Fermi level in the gap, so it would be seen only out of equilibrium, as after light or irradiation."], "structure_in_HSE06": {"in_words": "One C lies between the sites, with 3 O at 1.33 to 1.36 Å. A 4-fold site of Si is empty, 1.08 Å from the C.", "atoms_as_element_x_y_z_spin": ["C -0.47 -0.15 -0.22 0.67", "O 0.20 -1.07 -0.91 0.08", "O -0.59 -0.40 1.12 0.09", "O -0.19 1.15 -0.53 0.09", "O 2.30 0.21 0.51 0.00"]}, "spin_on_all_atoms_by_element": {"HSE06": {"C": 0.67, "O": 0.3, "Si": 0.03}, "DD-PBE0": {"C": 0.69, "O": 0.28, "Si": 0.03}, "r²SCAN": {"C": 0.67, "O": 0.29, "Si": 0.03}, "PBEsol": {"C": 0.62, "O": 0.34, "Si": 0.04}}, "isotopes": {"¹³C": {"I": "1/2", "γ/2π_MHz/T": 10.708, "natural_abundance_percent": 1.07, "tests_on_radicals": {"with s-like spin": {"all_electron_a_in_HSE06_MHz": 288, "VASP's_error_percent": {"HSE06": 1, "r²SCAN": 9, "PBEsol": 5}}, "with pure p spin": {"all_electron_a_in_HSE06_MHz": 83.2, "VASP's_error_percent": {"HSE06": 5, "r²SCAN": 40, "PBEsol": 19}}, "VASP's_error_in_b_in_HSE06_percent": 3}}, "¹⁷O": {"I": "5/2", "γ/2π_MHz/T": -5.774, "Q_barn": -0.0256, "natural_abundance_percent": 0.038, "tests_on_radicals": {"with s-like spin": {"all_electron_a_in_HSE06_MHz": -275, "VASP's_error_percent": {"HSE06": 3, "r²SCAN": 15, "PBEsol": 6}}, "with pure p spin": {"all_electron_a_in_HSE06_MHz": -58.8, "VASP's_error_percent": {"HSE06": 5, "r²SCAN": 69, "PBEsol": 19}}, "VASP's_error_in_b_in_HSE06_percent": 2}}, "²⁹Si": {"I": "1/2", "γ/2π_MHz/T": -8.465, "natural_abundance_percent": 4.6832, "tests_on_radicals": {"with s-like spin": {"all_electron_a_in_HSE06_MHz": -416, "VASP's_error_percent": {"HSE06": 1, "r²SCAN": -5, "PBEsol": 2}}, "with pure p spin": {"all_electron_a_in_HSE06_MHz": -145, "VASP's_error_percent": {"HSE06": 3, "r²SCAN": -15, "PBEsol": 8}}, "VASP's_error_in_b_in_HSE06_percent": -1}}}, "about_the_shells": "No symmetry was imposed on the runs. The approximate point group has those of the crystal's operations that keep the nearby atoms within 0.07 Å (0.2 Å in a flexible network, if its bonds match), and the main spins and their couplings within 15%, in HSE06 or on a mesh if one was run. Spins and tensors are averaged over it, since the supercell and its k-point often have less symmetry than the defect. Where they split like nuclei by more than that, the group found is too low. A shell is the nuclei of one element that lie about as far from the defect's middle and whose principal values match within about 5% of the largest, by symmetry or by chance. Its values are their mean, and its place, neighbours and axis are those of one of them. Only the defect's own atoms, those with the most spin and the most strongly coupled are given, and none that lies nearly as close to the defect's image in the next cell. The values are for one frozen structure, whose spin can be gathered on fewer atoms than ESR finds. A real centre that hops or tunnels between like distortions shows their average, and one on another of the host's sites may differ.", "approximate_point_group": "C1", "shells": [{"nucleus": "¹³C", "count": 1, "role": "the defect's own and the one with the most spin in HSE06", "place_Å": "-0.47 -0.15 -0.22", "neighbours": "3 O at 1.33 to 1.36 Å", "spin_on_each_atom": {"HSE06": 0.667, "DD-PBE0": 0.687, "r²SCAN": 0.671, "PBEsol": 0.62}, "spin_in_its_sphere_in_HSE06": {"s": 0.066, "p": 0.354}, "isotropic_a_MHz": {"HSE06": 425, "DD-PBE0": 447, "r²SCAN": 477, "PBEsol": 374}, "core's_part_of_a_in_HSE06_MHz": -75.5, "axial_b_MHz": {"HSE06": 72.3, "DD-PBE0": 74.6, "r²SCAN": 74.8, "PBEsol": 65.6}, "principal_values_in_HSE06_MHz": [569, 353, 352], "axis_of_b_in_HSE06": "0.92 0.14 0.36"}, {"nucleus": "¹⁷O", "count": 1, "place_Å": "0.20 -1.07 -0.91", "from_the_nearest_atom_with_the_most_spin_Å": 1.33, "neighbours": "1 C at 1.33 Å and 1 Si at 1.60 Å", "spin_on_each_atom": {"HSE06": 0.08, "DD-PBE0": 0.076, "r²SCAN": 0.076, "PBEsol": 0.088}, "spin_in_its_sphere_in_HSE06": {"s": 0.009, "p": 0.045}, "isotropic_a_MHz": {"HSE06": -86.7, "DD-PBE0": -85.2, "r²SCAN": -96.1, "PBEsol": -88.7}, "core's_part_of_a_in_HSE06_MHz": 7.2, "axial_b_MHz": {"HSE06": -12.6, "DD-PBE0": -12.6, "r²SCAN": -12.4, "PBEsol": -12.7}, "principal_values_in_HSE06_MHz": [-112, -74.3, -73.8], "axis_of_b_in_HSE06": "0.95 0.07 0.31", "quadrupole_coupling_eQVzz/h_MHz": {"HSE06": -10.2, "DD-PBE0": -10.4, "r²SCAN": -10.1, "PBEsol": -9.75}, "η_in_HSE06": 0.16}, {"nucleus": "²⁹Si", "count": 1, "place_Å": "1.37 -2.01 -1.45", "from_the_nearest_atom_with_the_most_spin_Å": 2.9, "neighbours": "4 O at 1.60 to 1.63 Å", "spin_on_each_atom": {"HSE06": 0.021, "DD-PBE0": 0.019, "r²SCAN": 0.022, "PBEsol": 0.026}, "spin_in_its_sphere_in_HSE06": {"s": 0.006, "p": 0.009, "d": 0.004}, "isotropic_a_MHz": {"HSE06": -60.4, "DD-PBE0": -54.0, "r²SCAN": -65.6, "PBEsol": -73.6}, "axial_b_MHz": {"HSE06": -4.02, "DD-PBE0": -3.83, "r²SCAN": -4.16, "PBEsol": -4.33}, "principal_values_in_HSE06_MHz": [-68.4, -56.4, -56.3], "axis_of_b_in_HSE06": "-0.24 0.75 0.62"}, {"nucleus": "¹⁷O", "count": 1, "place_Å": "-0.19 1.15 -0.53", "from_the_nearest_atom_with_the_most_spin_Å": 1.36, "neighbours": "1 C at 1.36 Å and 1 Si at 1.63 Å", "spin_on_each_atom": {"HSE06": 0.094, "DD-PBE0": 0.09, "r²SCAN": 0.092, "PBEsol": 0.1}, "spin_in_its_sphere_in_HSE06": {"s": 0.001, "p": 0.068}, "isotropic_a_MHz": {"HSE06": -5.92, "DD-PBE0": -7.0, "r²SCAN": -13.6, "PBEsol": -3.75}, "core's_part_of_a_in_HSE06_MHz": 13.5, "axial_b_MHz": {"HSE06": -18.3, "DD-PBE0": -18.3, "r²SCAN": -18.5, "PBEsol": -18.0}, "principal_values_in_HSE06_MHz": [-42.4, 12.7, 12.0], "axis_of_b_in_HSE06": "0.87 0.46 0.15", "quadrupole_coupling_eQVzz/h_MHz": {"HSE06": -9.17, "DD-PBE0": -9.35, "r²SCAN": -9.07, "PBEsol": -8.72}, "η_in_HSE06": 0.43}, {"nucleus": "¹⁷O", "count": 1, "place_Å": "-0.59 -0.40 1.12", "from_the_nearest_atom_with_the_most_spin_Å": 1.36, "neighbours": "1 C at 1.36 Å and 1 Si at 1.63 Å", "spin_on_each_atom": {"HSE06": 0.087, "DD-PBE0": 0.083, "r²SCAN": 0.085, "PBEsol": 0.093}, "spin_in_its_sphere_in_HSE06": {"s": 0.001, "p": 0.061}, "isotropic_a_MHz": {"HSE06": -6.27, "DD-PBE0": -7.46, "r²SCAN": -13.4, "PBEsol": -3.82}, "core's_part_of_a_in_HSE06_MHz": 12.1, "axial_b_MHz": {"HSE06": -16.8, "DD-PBE0": -16.8, "r²SCAN": -17.0, "PBEsol": -16.5}, "principal_values_in_HSE06_MHz": [-39.9, 11.0, 10.1], "axis_of_b_in_HSE06": "0.75 0.11 0.66", "quadrupole_coupling_eQVzz/h_MHz": {"HSE06": -9.13, "DD-PBE0": -9.31, "r²SCAN": -9.04, "PBEsol": -8.67}, "η_in_HSE06": 0.46}, {"nucleus": "²⁹Si", "count": 1, "place_Å": "-1.02 2.04 -1.61", "from_the_nearest_atom_with_the_most_spin_Å": 2.65, "neighbours": "4 O at 1.61 to 1.63 Å", "spin_on_each_atom": {"HSE06": 0.004, "DD-PBE0": 0.004, "r²SCAN": 0.004, "PBEsol": 0.006}, "spin_in_its_sphere_in_HSE06": {"s": 0.002, "p": 0.003, "d": 0.001}, "isotropic_a_MHz": {"HSE06": -19.9, "DD-PBE0": -18.2, "r²SCAN": -19.4, "PBEsol": -22.2}, "axial_b_MHz": {"HSE06": -2.14, "DD-PBE0": -2.05, "r²SCAN": -2.13, "PBEsol": -2.31}, "principal_values_in_HSE06_MHz": [-24.1, -17.8, -17.6], "axis_of_b_in_HSE06": "-0.04 0.83 -0.56"}, {"nucleus": "²⁹Si", "count": 1, "place_Å": "-1.96 -0.14 1.95", "from_the_nearest_atom_with_the_most_spin_Å": 2.63, "neighbours": "4 O at 1.61 to 1.63 Å", "spin_on_each_atom": {"HSE06": 0.005, "DD-PBE0": 0.004, "r²SCAN": 0.005, "PBEsol": 0.006}, "spin_in_its_sphere_in_HSE06": {"s": 0.002, "p": 0.003, "d": 0.001}, "isotropic_a_MHz": {"HSE06": -16.7, "DD-PBE0": -15.3, "r²SCAN": -16.2, "PBEsol": -18.5}, "axial_b_MHz": {"HSE06": -2.01, "DD-PBE0": -1.93, "r²SCAN": -2.01, "PBEsol": -2.17}, "principal_values_in_HSE06_MHz": [-20.7, -14.8, -14.6], "axis_of_b_in_HSE06": "-0.42 0.22 0.88"}, {"nucleus": "¹⁷O", "count": 1, "place_Å": "2.29 -2.72 -0.34", "from_the_nearest_atom_with_the_most_spin_Å": 3.78, "neighbours": "2 Si at 1.60 to 1.61 Å", "spin_on_each_atom": {"HSE06": 0.004, "DD-PBE0": 0.003, "r²SCAN": 0.004, "PBEsol": 0.005}, "spin_in_its_sphere_in_HSE06": {"s": 0.001, "p": 0.002}, "isotropic_a_MHz": {"HSE06": -7.84, "DD-PBE0": -6.58, "r²SCAN": -9.16, "PBEsol": -11.4}, "core's_part_of_a_in_HSE06_MHz": 0.21, "axial_b_MHz": {"HSE06": -0.61, "DD-PBE0": -0.58, "r²SCAN": -0.65, "PBEsol": -0.68}, "principal_values_in_HSE06_MHz": [-9.07, -7.25, -7.2], "axis_of_b_in_HSE06": "-0.67 0.74 -0.02", "quadrupole_coupling_eQVzz/h_MHz": {"HSE06": -5.83, "DD-PBE0": -5.93, "r²SCAN": -5.58, "PBEsol": -5.53}, "η_in_HSE06": 0.03}], "agreement_between_methods": {"about": "Each is against HSE06. The overlap is 1 − Σ|s − s′|/Σ(|s| + |s′|) over all atoms, and is 1 where their spins are the same. The counts and the mean are over the shells above that have a principal value of 5 MHz or more in HSE06, and the mean is of the changes' sizes, in the principal value whose axis lies nearest to that of HSE06's largest.", "DD-PBE0": {"overlap_of_the_atoms'_spins": 0.98, "shells_with_the_same_sign_of_a": "8 of 8", "same_strongest_shell": true, "mean_change_in_the_largest_principal_value_percent": 6}, "r²SCAN": {"overlap_of_the_atoms'_spins": 0.99, "shells_with_the_same_sign_of_a": "8 of 8", "same_strongest_shell": true, "mean_change_in_the_largest_principal_value_percent": 10}, "PBEsol": {"overlap_of_the_atoms'_spins": 0.95, "shells_with_the_same_sign_of_a": "8 of 8", "same_strongest_shell": true, "mean_change_in_the_largest_principal_value_percent": 14}}, "host_crystal": {"space_group": "P3_221", "primitive_cell_Å": ["4.9192 0.0000 0.0000", "-2.4596 4.2602 0.0000", "0.0000 0.0000 5.4160"], "supercell_matrix": [[-2, 1, 0], [-2, -3, 0], [2, 1, 2]], "nearest_image_Å": 13}, "run_times": ["a rough start in PBEsol or PBEsol+U, an HSE06 relaxation, and the couplings in HSE06 and then in the three other methods, in VASP (144 atoms): 5,278 s on 16 vCPUs (AMD EPYC)."]}